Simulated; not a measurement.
{"formula": "LaInOSe2", "space_group": "Aem2", "property": "spontaneous polarisation and its reversal", "method": {"name": "r²SCAN, by the Berry phase along a path from a relaxed non-polar structure, at 0 K", "program": "The DFT code, with our own scripts for that structure, the path, the branch and the barrier", "known_error": "In our tests on 22 ferroelectric phases, the polarisation at 0 K was typically 28% from the one measured at finite temperature and usually too high, by half or more in all five with barriers under 5 meV per atom. At worst it was 6.6 times the measured one in SrBi₂Ta₂O₉ and 3.5 times in Sn₂P₂S₆, or 1.9 and 2.3 times other published values, which we took up only after seeing those misses. No measurement tests the barrier or the field."}, "notes": ["The polarisation is the change from the reference, a non-polar structure halfway to the reversed crystal, on the one branch that the Berry phase follows over 6 points of a path from there to the crystal, which are interpolated and not relaxed. It is the charge that this route carries, and one that moves other atoms, or turns whole molecules, can give another size or the opposite sign.", "The reference was relaxed with its symmetry held, and is given with its own axes, origin and order of sites.", "The shifts of the crystal's sites run from the reference to the crystal, and are measured from the mean of the O atoms.", "The reference is the top of the path. Another route could be easier.", "The ideal field comes from the path's steepest slope of the energy against the polarisation, with the whole crystal turning over at once. Real crystals switch at far lower fields, by moving the walls between domains, if they don't break down first.", "References were sought only in the crystal's primitive cell. An antipolar order that needs a larger cell wasn't tried, and could lie far lower, even below the crystal.", "The remaining notes are on the crystal's structure and ground state.", "The gap in r²SCAN is typically 20 to 30% too narrow, by our tests."], "values": {"spontaneous_polarisation_μC_per_cm2": 15.9, "switching_barrier_upper_bound_meV_per_atom": 2.4, "polar_well_depth_upper_bound_meV_per_atom": 2.4, "ideal_switching_field_upper_bound_MV_per_cm": 1.7, "its_components_along_the_axes_μC_per_cm2": {"c": -15.9}, "quanta_between_branches_μC_per_cm2": {"c": 41.0}, "shifts_along_the_polarisation_Å": {"La": -0.01, "In": 0.36, "O": 0.0, "Se1": -0.02, "Se2": 0.08}, "reference_band_gap_eV": 1.19, "reference_energy_above_the_crystal_meV_per_atom": 2.4, "reference_structure": {"space_group": "P4/nmm", "origin_choice": 2, "cell": {"a": 4.134, "c": 13.495}, "sites": [["La", "2c", 0.25, 0.25, 0.0901], ["In", "2c", 0.25, 0.25, 0.6084], ["O", "2a", 0.75, 0.25, 0], ["Se", "2c", 0.25, 0.25, 0.413], ["Se", "2c", 0.25, 0.25, 0.7943]]}}, "structure": {"cell": {"a": 13.417, "b": 5.831, "c": 5.927}, "sites": [["La", "4c", 0.0899, 0.25, 0], ["In", "4c", 0.3907, 0.25, 0.4379], ["O", "4a", 0, 0, 0.2483], ["Se", "4c", 0.2059, 0.25, 0.5009], ["Se", "4c", 0.4134, 0.25, 0.9843]], "relaxed_in": "r²SCAN", "starting_structure": "a guess, made by putting other elements into another crystal's structure, and relaxing or resizing it with learned potentials"}, "ground_state": {"method": "r²SCAN", "program": "dft", "energy_above_hull_meV_per_atom": 0, "magnetic_order": "none"}, "notes_on_the_results": {"notes": ["The path has a gap at every point that was calculated."]}, "run_times": {"this_property": ["r²SCAN relaxation (10 atoms, 36 k-points, 9 steps): 25 s on 4 vCPUs (AMD EPYC).", "r²SCAN single point (10 atoms, 243 k-points): 10 s on 4 vCPUs (AMD EPYC).", "r²SCAN single point with band energies, 3 runs (10 atoms, 36 k-points): from 8 s (bands at 9 k-points) to 25 s (bands at 69 k-points) on 4 vCPUs (AMD EPYC), summing to 45 s.", "r²SCAN single point with Berry-phase polarisation, 6 runs (10 atoms, 243 k-points): 15 to 34 s each on 4 vCPUs (AMD EPYC), summing to 2.6 min.", "Together these used 16 vCPU-minutes."]}}